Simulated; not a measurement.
{"formula": "C20H22Ag2F12O4S4", "space_group": "P-1", "property": "electric field gradients and quadrupole couplings", "method": {"name": "r²SCAN+rVV10", "program": "dft", "known_error": "In our tests on 74 crystals, 83 quadrupole couplings of various elements lay typically 10% from the measured ones, and within 25% four times in five, though small ones can be far off."}, "notes": ["The gradients are for atoms at rest. Vzz is the tensor's principal value of largest size. A coupling is the size of eQVzz/h, for the isotope's tabulated quadrupole moment Q (Stone, IAEA, INDC(NDS)-0833, 2021). A site's number counts its element's sites in the structure's order.", "Our tests had no ²H. Where water or a CH₃, NH₃ or NH₄ group turns, a measured coupling is an average, and can be far smaller.", "The remaining notes are on the crystal's structure and ground state.", "r²SCAN+rVV10 puts Cu's and Ag's filled d levels too high, so such a compound's gap is typically 0.6 to 1.1 eV too narrow, and can close."], "caution": "Some of these results are doubtful; see the notes after them.", "values": {"sites": {"Ag": {"Vzz_1e21_V_per_m2": 8.85, "asymmetry": 0.71}, "H1": {"Vzz_1e21_V_per_m2": 2.71, "asymmetry": 0.05, "isotope": "2H", "quadrupole_coupling_size_MHz": 0.187, "highest_NQR_line_MHz": 0.143}, "H2": {"Vzz_1e21_V_per_m2": 2.71, "asymmetry": 0.02, "isotope": "2H", "quadrupole_coupling_size_MHz": 0.187, "highest_NQR_line_MHz": 0.142}, "H3": {"Vzz_1e21_V_per_m2": 2.73, "asymmetry": 0.04, "isotope": "2H", "quadrupole_coupling_size_MHz": 0.189, "highest_NQR_line_MHz": 0.143}, "H4": {"Vzz_1e21_V_per_m2": 2.74, "asymmetry": 0.04, "isotope": "2H", "quadrupole_coupling_size_MHz": 0.189, "highest_NQR_line_MHz": 0.144}, "H5": {"Vzz_1e21_V_per_m2": 2.72, "asymmetry": 0.03, "isotope": "2H", "quadrupole_coupling_size_MHz": 0.188, "highest_NQR_line_MHz": 0.143}, "H6": {"Vzz_1e21_V_per_m2": 2.92, "asymmetry": 0.14, "isotope": "2H", "quadrupole_coupling_size_MHz": 0.202, "highest_NQR_line_MHz": 0.158}, "H7": {"Vzz_1e21_V_per_m2": 2.62, "asymmetry": 0.03, "isotope": "2H", "quadrupole_coupling_size_MHz": 0.181, "highest_NQR_line_MHz": 0.137}, "H8": {"Vzz_1e21_V_per_m2": 2.72, "asymmetry": 0.04, "isotope": "2H", "quadrupole_coupling_size_MHz": 0.188, "highest_NQR_line_MHz": 0.143}, "H9": {"Vzz_1e21_V_per_m2": 2.73, "asymmetry": 0.04, "isotope": "2H", "quadrupole_coupling_size_MHz": 0.189, "highest_NQR_line_MHz": 0.143}, "H10": {"Vzz_1e21_V_per_m2": 2.63, "asymmetry": 0.04, "isotope": "2H", "quadrupole_coupling_size_MHz": 0.182, "highest_NQR_line_MHz": 0.138}, "H11": {"Vzz_1e21_V_per_m2": 2.73, "asymmetry": 0.04, "isotope": "2H", "quadrupole_coupling_size_MHz": 0.188, "highest_NQR_line_MHz": 0.143}, "C1": {"Vzz_1e21_V_per_m2": -4.5, "asymmetry": 0.03}, "C2": {"Vzz_1e21_V_per_m2": 2.66, "asymmetry": 0.46}, "C3": {"Vzz_1e21_V_per_m2": 3.1, "asymmetry": 0.68}, "C4": {"Vzz_1e21_V_per_m2": 2.99, "asymmetry": 0.28}, "C5": {"Vzz_1e21_V_per_m2": 2.67, "asymmetry": 0.51}, "C6": {"Vzz_1e21_V_per_m2": -0.46, "asymmetry": 0.17}, "C7": {"Vzz_1e21_V_per_m2": 3.15, "asymmetry": 0.66}, "C8": {"Vzz_1e21_V_per_m2": -4.47, "asymmetry": 0.02}, "C9": {"Vzz_1e21_V_per_m2": -0.97, "asymmetry": 0.93}, "C10": {"Vzz_1e21_V_per_m2": 2.86, "asymmetry": 0.3}, "O1": {"Vzz_1e21_V_per_m2": -15.3, "asymmetry": 0.23, "Vzz_axis": "at 88° to its shortest bond (to C)", "isotope": "17O", "quadrupole_coupling_size_MHz": 9.49, "highest_NQR_line_MHz": 2.82}, "O2": {"Vzz_1e21_V_per_m2": -15.4, "asymmetry": 0.25, "Vzz_axis": "at 88° to its shortest bond (to C)", "isotope": "17O", "quadrupole_coupling_size_MHz": 9.56, "highest_NQR_line_MHz": 2.83}, "S1": {"Vzz_1e21_V_per_m2": -21.4, "asymmetry": 0.64, "isotope": "33S", "quadrupole_coupling_size_MHz": 35.9, "highest_NQR_line_MHz": 19.1}, "S2": {"Vzz_1e21_V_per_m2": -21.4, "asymmetry": 0.67, "isotope": "33S", "quadrupole_coupling_size_MHz": 35.9, "highest_NQR_line_MHz": 19.3}, "F1": {"Vzz_1e21_V_per_m2": 27.0, "asymmetry": 0.02}, "F2": {"Vzz_1e21_V_per_m2": 27.0, "asymmetry": 0.04}, "F3": {"Vzz_1e21_V_per_m2": 27.3, "asymmetry": 0.05}, "F4": {"Vzz_1e21_V_per_m2": 27.0, "asymmetry": 0.02}, "F5": {"Vzz_1e21_V_per_m2": 27.1, "asymmetry": 0.04}, "F6": {"Vzz_1e21_V_per_m2": 27.4, "asymmetry": 0.07}}}, "structure": {"cell": {"a": 7.795, "b": 8.694, "c": 10.805, "alpha": 103.02, "beta": 96.2, "gamma": 101.74}, "sites": [["Ag", "2i", 0.1793, 0.2054, 0.0467], ["H", "2i", 0.0279, 0.9889, 0.7348], ["H", "2i", 0.1337, 0.6612, 0.071], ["H", "2i", 0.1277, 0.5764, 0.9057], ["H", "2i", 0.1256, 0.7372, 0.734], ["H", "2i", 0.2055, 0.9746, 0.6479], ["H", "2i", 0.2553, 0.4242, 0.4892], ["H", "2i", 0.3463, 0.8451, 0.7993], ["H", "2i", 0.3991, 0.5605, 0.0334], ["H", "2i", 0.4318, 0.8008, 0.2181], ["H", "2i", 0.4566, 0.6888, 0.9313], ["H", "2i", 0.4837, 0.9319, 0.1166], ["C", "2i", 0.1158, 0.6176, 0.369], ["C", "2i", 0.1691, 0.9894, 0.7437], ["C", "2i", 0.2072, 0.4837, 0.3085], ["C", "2i", 0.197, 0.6762, 0.9878], ["C", "2i", 0.2073, 0.8505, 0.7971], ["C", "2i", 0.2669, 0.3926, 0.3884], ["C", "2i", 0.341, 0.2612, 0.3425], ["C", "2i", 0.3882, 0.1674, 0.4418], ["C", "2i", 0.3928, 0.6783, 0.0156], ["C", "2i", 0.4899, 0.8135, 0.1324], ["O", "2i", 0.211, 0.4688, 0.1915], ["O", "2i", 0.3672, 0.2037, 0.2313], ["S", "2i", 0.1525, 0.8638, 0.9583], ["S", "2i", 0.2786, 0.1953, 0.8374], ["F", "2i", 0.0628, 0.4376, 0.6615], ["F", "2i", 0.1544, 0.6679, 0.498], ["F", "2i", 0.1582, 0.7483, 0.3223], ["F", "2i", 0.2393, 0.0672, 0.4574], ["F", "2i", 0.4623, 0.2638, 0.5591], ["F", "2i", 0.5, 0.0758, 0.402]], "relaxed_in": "r²SCAN+rVV10", "starting_structure": "a measured one from the Crystallography Open Database"}, "ground_state": {"method": "r²SCAN+rVV10", "program": "dft", "energy_above_hull_meV_per_atom": 264, "magnetic_order": "none"}, "notes_on_the_results": {"notes": ["By Löwdin's projections, O1's p orbital along the axis of Vzz holds 1.84 electrons, and the two across it 1.48 each on average; O2's p orbital along the axis of Vzz holds 1.84 electrons, and the two across it 1.48 each on average. These counts move charge from anions to cations, so they compare only between sites with like neighbours, and to about 0.03 electron. In our tests such counts followed large changes of a gradient, but not always those of about 10%.", "Where the asymmetry is near 1, Vzz's sign and axis say little.", "The remaining notes are on the crystal's structure and ground state.", "The crystal's relaxation moved far from the starting structure.", "Its volume ends 6% smaller than in the measured structure from which it began. The calculation leaves out thermal and zero-point expansion."]}, "run_times": {"this_property": ["r²SCAN+rVV10 single point with electric field gradients (64 atoms, 60 k-points): 32 s on 16 vCPUs (AMD EPYC).", "r²SCAN+rVV10 single point (64 atoms, 60 k-points): 49 s on 16 vCPUs (AMD EPYC).", "Together these used 22 vCPU-minutes."]}}